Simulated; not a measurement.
{"step": "CHNH* → CNH* + H*", "face": "θ-CuAl₂(001)", "about": "Part of a network of reactions for the thermal atomic layer deposition of CuAl2 on itself. The slab was cut from the crystal at rev-vdW-DF2's lattice (a = 6.044, c = 4.870 Å), and is 7.1 Å thick, with its lowest 55% of atoms held and Al outermost. In rev-vdW-DF2 it had the lowest surface energy of 29 endings of 9 low-index faces that aren't polar, each in its smallest cell, at chemical potentials midway between those of the film's equilibria with its two neighbouring solids. In rev-vdW-DF2's tests of this slab with Cl, CO and an adatom, a finer k-mesh than the energies' moved an energy of adsorption by up to 0.07 eV (5.8%), a wider cell (where the site was the same) by 0.02 eV (1.8%), and more held layers by 0.10 eV (8.0%), where the percentages are of those energies' mean size. The film is taken to be this form of the crystal, though it may grow in another, or be amorphous.", "method": "Plane-wave PAW DFT in our DFT code. rev-vdW-DF2 made the structures and vibrations, from starts that learned potentials proposed, and r²SCAN+rVV10, optB88-vdW and RPBE are single points on those structures. optB88-vdW is close kin to rev-vdW-DF2, so their agreement shows little, and RPBE has no dispersion, so it binds large fragments too weakly. A star marks what is adsorbed. Each fragment is alone in its cell on a clean face, where a film that grows is crowded and rough. Energies are electronic, with no zero-point energy unless they say so. The slab is Al64Cu24, with its lowest 48 atoms held, in a cell of 1.46 nm² by 22.5 Å, with a dipole correction. Its k-mesh is 3×3 for structures and 3×3 for energies, which are extrapolated from a Gaussian smearing of 0.2 eV. Each energy had a search for lower electronic states. rev-vdW-DF2's also tested for a magnet, and the other methods have spin only where it found one. Wavenumbers are with the slab held still, so by the reduced mass the stretch of a bond to one of its atoms is too low, by up to about half where that atom is much the lighter. Reactants and products are each at their lowest found, and apart, from runs that aren't among those timed here. Atoms count as bonded within 1.22 times the sum of their covalent radii plus 0.1 Å, and hollows of different stacking aren't told apart.", "search": "The learned potential PET-MAD began 18 scans and 40 guesses with the bonds half made, and refined the lowest, which it also tried at 24 other places. Another learned potential climbed from 32 copies of the lowest tops. DFT tried 2 of the lowest paths, and a lower one may exist. Moves between sites and conformers are taken to be faster than the step. One calculator jumped between all these structures, which is the likely cause of any warning on its trajectory's energy.", "known_errors": ["Against 15 barriers of small molecules on Ru, Rh, Ir and NiAl, derived from measurements (three are those of functionals that match molecular beams, one of them RPBE), the mean absolute error was 0.41 eV (46% of the mean size) in rev-vdW-DF2, 0.50 (55%) in r²SCAN+rVV10, 0.35 (39%) in optB88-vdW and 0.16 (18%) in RPBE. On average rev-vdW-DF2 put the 7 from the gas 0.56 eV (77%) too low, the 5 splittings on the surface 0.29 eV (31%) too low and the 3 recombinations 0.28 eV (22%) too high. In rev-vdW-DF2, 29 differences between them of over 0.2 eV (0.87 on average) were 58% off, and 86% had the right sign. So rev-vdW-DF2 missed our pass mark (0.2 eV and 25%, with differences under 50% off and 85% right in sign). RPBE met it. Trends between faces are barely tested. No measured case had a halogen, a precursor or a large ligand, or was on Mo or a silicide.", "A random 162 steps were searched again on PET-MAD alone, about three times as hard and from another seed. In rev-vdW-DF2 its top was over 0.1 eV lower (about 14% of a typical barrier) in 24, and that much higher in 11. Only 10 of the lower ones were converged saddles that lead to the products, and those were at most 0.5 eV lower.", "As a test of the program alone, VASP made r²SCAN+rVV10 single points on the same structures for 1099 steps of smaller fragments without spin. Its barriers differed from our DFT code's by a mean 0.004 eV (0.6% of their mean size), and by at most 0.03."], "outcome": "The top is a saddle that was converged on DFT's forces, with a negative curvature along its mode. DFT relaxations from its two sides gave the structures before and after it. Those could stop at 0.05 eV/Å, so either may be a shelf and no true minimum.", "top_above_the_reactants_eV": {"rev-vdW-DF2": 1.56, "r²SCAN+rVV10": 1.69, "optB88-vdW": 1.54, "RPBE": 1.59, "range": "0.15 eV, 9% of their mean size (0.15 eV without RPBE)"}, "reaction_energy_eV": {"rev-vdW-DF2": 0.95, "r²SCAN+rVV10": 1.13, "optB88-vdW": 0.9, "RPBE": 1.03, "range": "0.23 eV, 23% of their mean size (0.23 eV without RPBE)", "signs": "agree"}, "rates": {"about": "By transition-state theory, at kT/h over the highest in free energy of the top and the two sides, with no tunnelling, diffusion or count of equivalent paths. Where two fragments meet, a constant is per site, and is to be multiplied by both coverages. The adsorbate's atoms vibrate harmonically on a rigid slab, with imaginary modes and those under 50 cm⁻¹ raised to that, which understates the entropy of what is loosely bound.", "°C": [200, 300, 400], "forward": {"rev-vdW-DF2_zero_point_change_to_the_top_eV": -0.17, "rev-vdW-DF2_prefactor_over_the_top_at_300_°C_per_s": "6.2e+12", "log10_rate_constant_per_s": {"rev-vdW-DF2": [-2.1, 0.5, 2.4], "r²SCAN+rVV10": [-3.5, -0.6, 1.4], "optB88-vdW": [-1.8, 0.8, 2.6], "RPBE": [-2.4, 0.3, 2.2], "range": [1.7, 1.4, 1.2], "range_without_RPBE": [1.7, 1.4, 1.2]}}, "backward": {"rev-vdW-DF2_zero_point_change_to_the_top_eV": -0.06, "rev-vdW-DF2_prefactor_over_the_top_at_300_°C_per_s": "1.0e+13", "log10_rate_constant_per_s": {"rev-vdW-DF2": [7.0, 8.1, 8.9], "r²SCAN+rVV10": [7.6, 8.5, 9.2], "optB88-vdW": [6.8, 7.9, 8.7], "RPBE": [7.6, 8.6, 9.3], "range": [0.8, 0.7, 0.6], "range_without_RPBE": [0.8, 0.6, 0.5]}}}, "in_rev-vdW-DF2": {"apart": {"CHNH*": "C to 2 Al; N to 1 Al", "CNH*": "C to 3 Al and 1 Cu; N to 2 Al", "H*": "H to 1 Al"}, "along_the_path": {"before": {"eV_against_the_top_on_the_structures_mesh": -1.56, "parting_C1–H2_Å": 1.1, "bonded": "C to 2 Al; N to 1 Al"}, "top": {"eV_against_the_top_on_the_structures_mesh": 0.0, "parting_C1–H2_Å": 1.71, "bonded": "C to 3 Al; H to 1 Al; N to 1 Al"}, "after": {"eV_against_the_top_on_the_structures_mesh": -0.32, "parting_C1–H2_Å": 2.89, "bonded": "C to 3 Al; H to 1 Al; N to 1 Al"}}, "at_the_top": {"bonds_to_the_slab_Å": {"C1–Al(s)": [1.97, 2.03, 2.5], "H2–Al(s)": [1.84], "N3–Al(s)": [1.95]}, "own_bonds_Å": {"C1–N3": 1.37, "N3–H4": 1.03}, "bader_charge_e": -2.27, "bader_charges_e": {"C1": -0.81, "H2": -0.46, "N3": -1.34, "H4": 0.34}, "work_function_eV": {"clean": 4.06, "with_it": 4.09}, "largest_move_of_a_slab_atom_Å": 0.66, "wavenumbers_cm-1": "891i 216 280 384 469 502 567 753 1008 1147 1221 3274", "structure_Å": "C1 0.00 0.00 1.19; H2 -1.35 0.98 1.57; N3 0.63 -0.96 1.94; H4 1.31 -0.59 2.62; Al(s) -1.31 -0.78 -0.14; Al(s) 0.87 1.48 0.23; Al(s) 1.38 -1.94 0.43; Al(s) -2.33 1.96 0.36"}}, "run_times": ["a search for a fragment's poses with the learned potential PET-MAD (92 atoms): 197 s on 16 vCPUs (AMD EPYC).", "a search for a step's saddles with the learned potential PET-MAD (92 atoms): 861 s on 16 vCPUs (AMD EPYC).", "rev-vdW-DF2 search for a saddle and its ends in our DFT code, with the learned potential PET-MAD choosing the steps (92 atoms): 1,142 s on 16 vCPUs (AMD EPYC).", "rev-vdW-DF2 relaxation of a slab in our DFT code (88 atoms): 45 s on 16 vCPUs (AMD EPYC).", "rev-vdW-DF2 single point on a slab in our DFT code, with a search for lower electronic states, 3 runs (88 to 92 atoms): 23 to 274 s each on 16 vCPUs (AMD EPYC).", "r²SCAN+rVV10 single point on a slab in our DFT code, with a search for lower electronic states, 2 runs (88 to 92 atoms): 96 to 149 s each on 16 vCPUs (AMD EPYC).", "optB88-vdW single point on a slab in our DFT code, with a search for lower electronic states, 2 runs (88 to 92 atoms): 29 to 52 s each on 16 vCPUs (AMD EPYC).", "RPBE single point on a slab in our DFT code, with a search for lower electronic states, 2 runs (88 to 92 atoms): 28 to 33 s each on 16 vCPUs (AMD EPYC).", "searches for saddles and their ends with a learned potential, and not DFT (92 atoms): 30 s on one shared H100.", "rev-vdW-DF2 force constants of an adsorbate by finite differences in our DFT code (92 atoms): 521 s on 16 vCPUs (AMD EPYC)."]}